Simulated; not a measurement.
{"formula": "Na2BaTiO4", "space_group": "I-42m", "property": "band gap", "method": {"name": "HSE06, without phonons or spin–orbit coupling, but for the values that name the coupling", "program": "dft"}, "notes": ["Coordinates of k are in the reciprocal axes of the conventional cell."], "structure": {"cell": {"a": 5.813, "c": 7.174}, "sites": [["Na", "4d", 0, 0.5, 0.25], ["Ba", "2a", 0, 0, 0], ["Ti", "2b", 0, 0, 0.5], ["O", "8i", 0.1833, 0.1833, 0.3559]], "relaxed_in": "r²SCAN", "starting_structure": "a calculated one from the Alexandria database"}, "values": {"band_gap_eV": 5.72, "gap_type": "indirect", "valence_top_at": "zone-boundary point k = (0, 0, 1)", "conduction_bottom_at": "Γ", "least_direct_gap_eV": 5.89, "least_direct_gap_at": "Γ", "band_gap_with_spin_orbit_eV": 5.73}, "ground_state": {"method": "r²SCAN", "program": "dft", "energy_above_hull_meV_per_atom": 7, "band_gap_eV": 4.77, "magnetic_order": "none"}, "notes_on_the_results": {"notes": ["The gap with spin–orbit coupling is HSE06's, plus the 0.01 eV that the coupling adds to the gap in r²SCAN on this structure."], "on_the_method": {"known_error": "In our tests on 35 oxides of early transition metals to which it gave over 4 eV, HSE06's gap was always wider than the measured one, mostly an edge of absorption, by 1.0 eV on average."}}, "run_times": {"this_property": ["HSE06 single point with band energies (8 atoms, 75 k-points, bands at 4 k-points): 11 s on 16 vCPUs (AMD EPYC).", "r²SCAN+SOC single point with band energies (8 atoms, 72 k-points, with a search for the band edges over many further k-points): 20 s on 16 vCPUs (AMD EPYC).", "Together these used 8.3 vCPU-minutes.", "Of these, the runs added for a study of the band edges with spin–orbit coupling (methods run: r²SCAN+SOC) used 5.3 vCPU-minutes.", "A calculation may also rest on runs that weren't added for it."]}}